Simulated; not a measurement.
{"formula": "Cs2Ac2ZrSe6", "space_group": "C2/m", "property": "point defect", "of": {"defect": "Nb on Zr's site"}, "method": {"name": "r²SCAN+rVV10 supercell at one k-point, searched from several starting structures in PBEsol, corrected for its size, and set against HSE06's band edges", "program": "VASP 6.6.1, with our DFT code for the band edges and the permittivity, and pydefect 0.10.1 for the correction", "known_error": "Twenty donors' levels were 0.15 eV from measured ones on average, but the seven deeper than 0.1 eV were 0.4 off and the worst 1.4; formation energies were 0.5 eV off for Schottky and Frenkel pairs, nearly all in halides, and a like calculation of neutral oxygen vacancies was 0.8 eV off."}, "notes": ["Charges from +1 to −3 were calculated, in a supercell of 55 atoms whose images lie 12.9 Å apart. There, at one mean-value k-point, away from Γ, VASP relaxed 21 defect structures with PBEsol, and then, with r²SCAN+rVV10, the best at each charge that the defect held. A relaxation stops, often at its first step in the second functional, once it is predicted to gain under 4 meV more in the first or 8 meV in the second, and that gain is counted. One that runs out of steps may have up to 50 meV left. The size correction (after Kumagai and Oba) uses a static permittivity of 6.8 to 16.9 by axis.", "The remaining notes are on the crystal's structure and ground state.", "The gap in r²SCAN+rVV10 is typically 20 to 30% too narrow, by our tests.", "With spin–orbit coupling a gap in r²SCAN+rVV10 is usually too narrow, so it needn't be nearer the real one than the gap without."], "caution": "Some of these results are doubtful; see the notes after them.", "values": {"host_band_gap_eV": 2.68, "stable_charges": [1, 0, -1, -2], "transition_levels": [{"charges": "+1/0", "above_valence_band_eV": 1.43, "below_conduction_band_eV": 1.25}, {"charges": "0/-1", "above_valence_band_eV": 1.98, "below_conduction_band_eV": 0.7}, {"charges": "-1/-2", "above_valence_band_eV": 2.65, "below_conduction_band_eV": 0.03}], "formation_energy_with_fermi_level_at_valence_band_top_eV": {"+1": -0.21, "0": 1.22, "-1": 3.2, "-2": 5.86}, "formation_energy_with_fermi_level_in_mid_gap_eV": 1.13, "growth_for_these_energies": {"favours_the_defect": "most", "chemical_potentials_from_elements_at_0_K_eV": {"Nb": -1.13, "Zr": -2.78}, "in_equilibrium_with": ["the phases into which the crystal would decompose, in its place", "solid CsAcSe₂ from Alexandria", "solid Ac₂ZrSe₅ (structure by analogy)", "solid Cs₂ZrSe₃ from the Materials Project", "solid Cs₃NbSe₄", "solid CsNb₂Se₄ (structure by analogy)"]}, "unpaired_electrons": {"+1": 0, "0": 1, "-1": 2, "-2": 3}, "capture_of_a_carrier": {"charge_before": 0, "captures": "hole", "zero_phonon_line_eV": 1.43, "relaxation_energy_eV": 0.33, "mean_phonon_energy_meV": 22, "huang_rhys_factor": 15.3, "classical_barrier_to_nonradiative_capture_eV": 0.91, "emission_peak_if_radiative_eV": 1.1, "emission_width_at_300_K_eV": 0.32}}, "structure": {"cell": {"a": 7.598, "b": 12.943, "c": 8.81, "beta": 107.26}, "sites": [["Cs", "4g", 0, 0.174, 0], ["Ac", "4h", 0, 0.334, 0.5], ["Zr", "2c", 0, 0, 0.5], ["Se", "4i", 0.2288, 0, 0.3124], ["Se", "8j", 0.2149, 0.149, 0.6884]], "relaxed_in": "r²SCAN+rVV10", "starting_structure": "a calculated one from the Alexandria database"}, "ground_state": {"method": "r²SCAN+rVV10", "program": "our DFT code", "energy_above_hull_meV_per_atom": 68, "magnetic_order": "none"}, "notes_on_the_results": {"notes": ["Aligned by the mean electrostatic potential, HSE06's valence-band top lies 0.27 eV below r²SCAN+rVV10's, and its conduction-band bottom 0.23 eV above r²SCAN+rVV10's, whose gap is 2.18 eV with the supercell's settings. These values leave out spin–orbit coupling, which narrows the ground state's gap by 0.14 eV. Unless it is said below, a deep level stays put while those edges move, so its depth changes by that edge's shift.", "At a charge of +1, it has 6 Se at 2.64 Å, where Zr had 6 Se at 2.74 Å. At a charge of 0, with one unpaired electron and 93% of the atoms' spin on one Nb, it has 6 Se at 2.69 Å, where Zr had 6 Se at 2.74 Å. At a charge of −1, with two unpaired electrons and 94% of the atoms' spin on one Nb, it has 6 Se at 2.74 to 2.82 Å, where Zr had 6 Se at 2.74 Å. At a charge of −2, with three unpaired electrons and 92% of the atoms' spin on one Nb, it has 6 Se at 2.83 Å, where Zr had 6 Se at 2.74 Å.", "These energies put the crystal 68 meV per atom above its competing phases of other formulas, so it is taken as level with them, which narrows the chemical potentials' range or fixes them.", "At a charge of 0 the defect can capture a hole from the valence-band top, which frees 1.43 eV. The atoms then move, by 2.0 amu^½ Å in mass-weighted distance, and give 0.33 eV to phonons, so the emission peaks at 1.10 eV. Of that relaxation, 0.18 eV is the correction for the cell's size, mostly for the ions' polarisation beyond it. The motion and its forces are only those within the cell. By the forces that set off that motion, the phonons' mean energy is 22 meV, and so the Huang–Rhys factor is 15. That makes the band 0.20 eV wide at half its height in the cold, and 0.32 eV at 300 K. The two states' parabolas cross 0.91 eV up, which is the classical barrier to capture without light. Any error in HSE06's gap passes into these energies. Stiff modes rule the phonons' mean energy, so the Huang–Rhys factor is a lower bound. This isn't the light of a transition within Nb's own d or f shells, which wasn't calculated. The hole is taken from its band's edge, though by this method it first traps itself in this crystal, by 0.20 eV, which would lower the zero-phonon line by as much. In our tests in GaN, this method's emission peaks were 0.15 to 0.9 eV too low.", "Where Nb has a partly filled d or f shell, its levels are less sure, since r²SCAN misplaces such a shell. That near the conduction-band bottom, and at so high a charge, (−1/−2) may not lie in the gap at all, given the error of the correction for the cell's size.", "With the Fermi level at the valence-band top, the formation energy is 10.24 eV at a charge of −3. By these runs that charge is never stable, and in a larger cell the defect may not keep it.", "With the Fermi level less than 0.21 eV above the valence-band top its energy is below zero, so it would form until it had pushed the Fermi level back. No growth is in equilibrium with so unstable a crystal. Its own atoms' chemical potentials are on average 0.07 eV higher than those that are used, and one element's may be many times that, which would shift the formation energies, but not the levels.", "The level (−1/−2) lies inside r²SCAN's own conduction band, and would leave the gap if it moved with that edge to HSE06's. Each charge's spin was chosen at a k-point that splits degenerate levels, and in PBEsol unless another came close there, so a higher one may be the true one. Only the nearest neighbours are listed, so longer bonds may be left out. HSE06 often makes so wide a gap too narrow, by a few tenths of an eV or, in the widest, by over 2 eV, so levels may lie further from one edge or both than is given, and one just inside the true gap may be missed. The edges' error also passes into the formation energies of charged states, and of those with a shallow or localised carrier."]}, "run_times": {"this_property": ["Our DFT code, r²SCAN single point, 2 runs (11 atoms): 26 s (3×3×3 k-mesh) and 26 s (100 k-points) on 4 vCPUs.", "Our DFT code, r²SCAN single point with band energies (11 atoms, 3×3×3 k-mesh, bands at 77 k-points): 9 s on 16 vCPUs (AMD EPYC).", "Our DFT code, r²SCAN single point with band energies, 2 runs (11 atoms): 16 s (3×3×3 k-mesh, bands at 10 k-points) and 47 s (48 k-points, bands at 4 k-points) on 4 vCPUs.", "Our DFT code, HSE06 single point with band energies (11 atoms, 3×3×3 k-mesh, bands at 3 k-points): 99 s on 32 vCPUs (AMD EPYC).", "Our DFT code, r²SCAN DFPT Γ-point phonons, permittivity and Born charges with their ground state (11 atoms, 45 k-points, 144-point k-mesh for the field's response in a reduced basis): 19 min on 16 vCPUs (Intel Xeon).", "pydefect, finite-size charge corrections, 26 runs: 2 to 3 s each on 4 vCPUs, summing to 60 s.", "Its runs, timed or not, include those on the perfect crystal, and any on an element, but not those behind its hull of competing phases."]}}